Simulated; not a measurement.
{"formula": "BaCo2Si2O7", "space_group": "C2/c", "property": "electronic permittivity and Born charges", "method": {"name": "HSE06 perturbation theory, with the ions held, on the structure from r²SCAN+U (U = 2.3 eV on Co), in its magnetic order", "program": "dft", "known_error": "In our tests of HSE06 on 15 magnetic insulators, beside four in which it gave no value or didn't finish, the electronic permittivity was typically 6% from the measured one, and no crystal's mean error was much over 10%, except in two compounds of Eu, whose values were 20 and 51% too high."}, "notes": ["The indices and the reflectance, at normal incidence, hold well below the gap and above the vibrations, and the polarisability is by Clausius and Mossotti's relation. A single permittivity is a mean over directions, and the single index and the reflectance follow from the mean electronic permittivity. The principal indices are listed lowest first, and the birefringence is their spread.", "Tensors have x along a and y in the plane of a and b, and a Born tensor is that of the atom at its site's listed position, with a row for each direction of the field. An element's sites are numbered in the structure's order.", "The structure's stability wasn't tested in HSE06.", "The remaining notes are on the crystal's structure and ground state.", "In our tests on oxides, the gap in r²SCAN with a U missed measured ones by 0.5 eV on average, and was about as often too wide as too narrow.", "r²SCAN+U can choose the wrong magnetic order, or give one to a crystal that really has none."], "values": {"electronic_permittivity": 3.03, "refractive_index": 1.74, "principal_refractive_indices": [1.726, 1.742, 1.753], "birefringence": 0.027, "reflectance_below_the_gap": 0.073, "electronic_polarisability_Å3_per_formula_unit": 15.4, "electronic_permittivity_tensor": [[2.98, 0, 0], [0, 3.04, 0], [0, 0, 3.07]], "born_charges_e": [{"site": "Ba", "mean": 2.74, "tensor": [[2.49, 0.03, 0.01], [0, 2.79, 0.07], [0.02, 0.06, 2.92]]}, {"site": "Co1", "mean": 2.16, "tensor": [[2.18, 0, -0.12], [0, 2.0, 0], [-0.07, 0, 2.31]]}, {"site": "Co2", "mean": 2.02, "tensor": [[2.03, 0, -0.1], [0, 1.96, 0], [0.18, 0, 2.07]]}, {"site": "Co3", "mean": 2.08, "tensor": [[2.06, 0.18, 0.02], [0.11, 2.04, 0], [-0.1, 0.07, 2.14]]}, {"site": "Si1", "mean": 3.13, "tensor": [[3.02, 0.22, 0.09], [0.05, 3.3, 0.17], [0.11, 0.16, 3.08]]}, {"site": "Si2", "mean": 3.17, "tensor": [[3.14, 0.27, 0.02], [-0.09, 3.38, -0.23], [-0.1, -0.17, 2.98]]}, {"site": "O1", "mean": -1.85, "tensor": [[-1.75, 0.39, 0.15], [0.32, -1.89, -0.07], [0.16, -0.1, -1.92]]}, {"site": "O2", "mean": -1.85, "tensor": [[-1.69, -0.65, -0.15], [-0.56, -1.76, -0.05], [-0.15, -0.11, -2.1]]}, {"site": "O3", "mean": -1.93, "tensor": [[-1.78, 0.13, -0.04], [0.18, -2.86, 0.12], [-0.03, 0.09, -1.14]]}, {"site": "O4", "mean": -1.91, "tensor": [[-2.02, 0.18, 0.43], [0.26, -1.73, 0.01], [0.45, 0.04, -1.98]]}, {"site": "O5", "mean": -1.9, "tensor": [[-1.96, 0.24, -0.47], [0.23, -1.65, 0.06], [-0.49, 0.07, -2.07]]}, {"site": "O6", "mean": -1.89, "tensor": [[-1.82, 0.12, -0.31], [0.14, -1.76, -0.04], [-0.29, -0.06, -2.07]]}, {"site": "O7", "mean": -1.88, "tensor": [[-1.78, 0.01, 0.37], [0.03, -1.84, -0.09], [0.35, -0.14, -2.03]]}]}, "structure": {"cell": {"a": 7.246, "b": 12.814, "c": 13.745, "beta": 90.22}, "sites": [["Ba", "8f", 0.1982, 0.0185, 0.1222], ["Co", "4e", 0, 0.229, 0.25], ["Co", "4e", 0, 0.7728, 0.25], ["Co", "8f", 0.0315, 0.2294, 0.5105], ["Si", "8f", 0.1765, 0.3938, 0.6186], ["Si", "8f", 0.2097, 0.3773, 0.134], ["O", "8f", 0.0043, 0.3185, 0.8668], ["O", "8f", 0.0726, 0.2786, 0.1156], ["O", "8f", 0.0879, 0.4867, 0.1221], ["O", "8f", 0.1238, 0.111, 0.9436], ["O", "8f", 0.1692, 0.1153, 0.2977], ["O", "8f", 0.219, 0.1357, 0.7544], ["O", "8f", 0.2494, 0.1357, 0.489]], "relaxed_in": "r²SCAN+U (U = 2.3 eV on Co)", "starting_structure": "a measured one from the Crystallography Open Database"}, "ground_state": {"method": "r²SCAN+U", "program": "dft", "energy_above_hull_meV_per_atom": 0, "magnetic_order": "ferrimagnetic"}, "notes_on_the_results": {"notes": ["The remaining notes are on the crystal's structure and ground state.", "Its opposed Co moments are equal, as in an antiferromagnet, and it counts as ferrimagnetic only because no symmetry relates their sites."]}, "run_times": {"this_property": ["HSE06 single point (48 atoms, 4 k-points, spin-polarised): 7.5 min on 16 vCPUs (Intel Xeon).", "HSE06 DFPT permittivity and Born charges with their ground state (48 atoms, 4 k-points, further k-points of its own for the field's response, spin-polarised): 10 min on 32 vCPUs (Intel Xeon).", "Together these used 7.5 vCPU-hours."]}}